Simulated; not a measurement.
{"title": "F₂ breaking its F–F bond, on bare monoclinic ZrO₂(-111)", "sort": "an etchant's dissociation", "process": "chemical etching, by neutral molecules or atoms in a vacuum, with no ions, light or solvent", "equation": "the surface + F₂(g) → F (on 1 O and 1 Zr) + F (on 1 Zr), with the surface's Zr91–O101 parted", "notation": "A star marks an atom that is bound to the rest of the solid, a dot a dangling bond, and (g) one molecule or atom in the gas.", "surface": "bare monoclinic ZrO₂(-111).", "molecules": ["F₂, fluorine"], "series": [{"series": "A molecule breaks one of its bonds on a bare surface (the surface: bare monoclinic ZrO₂(-111))", "what_changes": "the etchant", "here": "F₂"}, {"series": "A molecule breaks one of its bonds on a bare surface (the etchant: F₂)", "what_changes": "the surface and its site", "here": "bare monoclinic ZrO₂(-111)"}], "method": {"slab": "The slab was cut from the bulk crystal, with 3 trilayers, of which the lowest is held. Its back is bare and relaxed. For this record DFT relaxed all but the 36 held atoms of the slab's 108 (Zr₃₆O₇₂), in a periodic cell of 11.97 by 12.18 Å at 114° (1.33 nm²) that is 25 Å high. The cell's sides and the held atoms' places were set beforehand, with our DFT code, another plane-wave PAW code.", "dft": "Plane-wave PAW DFT in VASP 6.6.1, with a cutoff of 500 eV, the Γ point alone, Gaussian smearing of 0.01 eV and a dipole correction. Each gas is one molecule in a box, at the same cutoff. The PAW datasets are VASP's F_GW_new, O_GW_new and Zr_sv_GW, whose projectors are applied in real space on slabs. Structures were converged on r²SCAN+rVV10's own forces, to 0.03 eV/Å unless a doubt says otherwise, by our optimiser, in which a learned potential only chooses the next point. Each energy is then a single point from a fresh start, with its total moment held at a whole number. Where a closed shell on a slab had orbitals that polarise easily, or a narrow gap, a start with opposed moments was tried too, and a triplet if that won, if the gap was narrow or, in r²SCAN+rVV10, if one atom had filled and empty levels close together. A molecule with a small gap was tried at other total moments. Other methods began from r²SCAN+rVV10's moments, and on a slab kept an open shell's total. The lowest state is given, and that search can miss a lower one. The values in HSE06-D3(BJ), rev-vdW-DF2 and RPBE are such single points on r²SCAN+rVV10's structures, and not those methods' own minima or saddles. RPBE has no dispersion term, so can put a state that dispersion binds, as it does a large adsorbed molecule, far too high. Short launches in RPBE start each run, seed its spins, and print the charges of r²SCAN+rVV10's orbitals, which they then hold still. Their energies and forces, of which VASP can warn, aren't used. HSE06's exact exchange is on VASP's coarser grid (PRECFOCK = Fast), which by an estimate puts about 1% of such cases off by 0.02 to 0.05 eV, or over 10% of a small value.", "search": "Paths were searched with the potential PET-MAD (PET-MAD-S 1.6, learned from r²SCAN without spin), with D3(BJ) added. From 15 choices of reacting atoms it relaxed 80 poses with the bonds half made, tried to climb from 16 of them to saddles, and drove the bonds from 10 other starts, and found 10 paths, repeats included. One of the lowest paths was then tried in DFT. A lower path, or another reaction altogether, may exist. Any barrier between the gas and the path's start wasn't searched for in DFT. Beside those counts, a second search from 40 new starts, with another learned potential, offered DFT no further path. The lowest product was also sought by a second search, from new starts.", "zero_point_terms": "They are harmonic, from the vibrations of 12 atoms at and around the reacting bonds, with all the others held. DFT's are from central differences of 0.03 Å, which soften the turning of an X–H, so that a free H₂'s or HF's reads up to about 200i cm⁻¹. "}, "known_errors": ["This sort of step hasn't been checked against measurements. Where 17 saddles from the same search were set against experiments, mostly for small molecules on silicon and metals, r²SCAN+rVV10's energy from the gas was off by 0.38 eV on average (70% of their mean size), and too low in 16. These checks, and any counts of repeated searches, are from calculations in our DFT code, another code. The quickest 26 of 28 steps that were searched afresh in both codes had the same sort of outcome, though in one a search found only a part of the path. Their r²SCAN+rVV10 barriers and other energies differed by a mean 0.018 eV (under 2%), and by at most 0.05 eV but for two reaction energies (0.13 and 0.28 eV), whose searches probably found different products. The other 2 weren't compared.", "In a random 44 steps with a whole barrier, a harder search from another seed moved that by a mean 0.04 eV (3%), and lowered no highest saddle by over 0.05 eV, but in two it found only a barrier 0.3 or 0.5 eV (5 or 48%) higher. Of eight with a partial or stray path, it lowered one by 1.05 eV (75% of those barriers' mean). Of 11 with no barrier, it gave a saddle in one. ", "Energies are electronic ones, extrapolated to no smearing, with no zero-point, thermal or entropy terms and no spin–orbit coupling. They hold for this slab and coverage, and the slab's size wasn't varied for this case."], "reacting_bonds": {"mechanism_searched": "One F–F bond parts. The halves were drawn towards open atoms of the surface, but are free to end anywhere, or to part further.", "site_and_mechanism": "with F drawn to Zr and F to O", "bonds_to_break": ["F109–F110"], "pairs_that_the_search_drew_together": ["Zr91–F109", "O108–F110"]}, "outcome": "No barrier was found along this path. DFT followed it downhill to the reacted state. It starts 0.10 eV below the reactants apart, with the gas's nearest atom 3.1 Å from one of the surface's. The lowest product found is F (on 1 Zr) + F (on 3 Zr), which leaves two unpaired electrons on the surface's anions.", "values": [{"quantity": "barrier from the path's start to its end", "definition": "No saddle was found, in r²SCAN+rVV10. The other methods didn't test that.", "eV": {"r²SCAN+rVV10": 0.0}}, {"quantity": "reaction energy", "definition": "The energy of the path's end less that of the reactants apart. It's negative where the step releases energy. The product is the minimum in which this path ends, and may not be the lowest.", "eV": {"r²SCAN+rVV10": -2.47, "HSE06-D3(BJ)": -2.31, "rev-vdW-DF2": -2.26, "RPBE": -1.76}, "agreement": "The slab's 3 methods with dispersion agree on the sign, and span 0.21 eV, or 9% of r²SCAN+rVV10's value. RPBE, without dispersion, has the same sign as r²SCAN+rVV10.", "zero_point_term_to_add_eV": {"r²SCAN+rVV10": 0.04}}, {"quantity": "reaction energy to the lowest product found", "definition": "The energy of the same bond's splitting, to the lowest product of a separate search over sites and conformers, which a learned potential proposed and DFT relaxed. No path to that product was calculated. This case's series take this value. Its route or site: with F drawn to Zr and F to O. In it O86 is bonded to Zr83, Zr93 and Zr88; Zr88 is bonded to O96, F109, O86, O77, O79, O67 and O101; F109 is bonded to Zr88, Zr98 and Zr83; F110 is bonded to Zr93.", "eV": {"r²SCAN+rVV10": -4.13, "HSE06-D3(BJ)": -3.67, "rev-vdW-DF2": -3.55, "RPBE": -2.97}, "agreement": "The slab's 3 methods with dispersion agree on the sign, and span 0.58 eV, or 14% of r²SCAN+rVV10's value. RPBE, without dispersion, has the same sign as r²SCAN+rVV10."}], "states": {"about": "All of these are r²SCAN+rVV10's, unless a key names another method. An atom's number is its place in the cell, and a bonded neighbour is any atom within about 1.3 times the sum of the covalent radii, which at a saddle can be a mere contact. Energies count from the surface before the step, with any arriving gas far away. A slab's gap and edges are those of the whole thin slab at its k-points, surface states and underside included, so they aren't the material's own. Where a molecule has no bound empty level, its LUMO is a state of its box. The dipole is the whole cell's, and is positive where its positive end is on top. Bader's charges are from VASP's smooth valence density, in basins that critic2 found, and in tests lay up to 0.23 e from those of our DFT code (about 6% of Si's, and 10% of H's). ", "in_order": [{"state": "the surface before the step", "is": "a minimum", "bonded_neighbours_Å": {"Zr91": "O70 2.02, O103 2.08, O87 2.11, O94 2.17, O79 2.24, O101 2.24", "O108": "Zr98 1.98, Zr84 1.98"}, "bader_charges_e": {"Zr91": 2.65, "O108": -1.21}, "gap_eV": {"r²SCAN+rVV10": 4.16, "HSE06-D3(BJ)": 5.25}, "band_edges_from_the_vacuum_eV": {"r²SCAN+rVV10": {"highest_filled": -6.88, "lowest_empty": -2.72}, "HSE06-D3(BJ)": {"highest_filled": -7.57, "lowest_empty": -2.32}}, "dipole_e_Å": 0.0}, {"state": "the arriving gas", "is": "a molecule of F₂", "lengths_Å": {"F109–F110": 1.4}, "bonded_neighbours_Å": {"F109": "F110 1.40", "F110": "F109 1.40"}, "bader_charges_e": {"F109": 0.0, "F110": 0.0}, "homo_lumo_gap_eV": {"r²SCAN+rVV10": 4.66, "HSE06-D3(BJ)": 7.13}}, {"state": "the path's start", "is": "no minimum, but the point from which DFT's free relaxation began, as the potential's search placed it", "energy_eV": -0.1, "lengths_Å": {"F109–F110": 1.4, "Zr91–F109": 3.83, "O108–F110": 3.16}}, {"state": "the path's end", "is": "a minimum", "energy_eV": -2.47, "lengths_Å": {"F109–F110": 2.34, "Zr91–F109": 2.48, "O108–F110": 3.83}, "bonded_neighbours_Å": {"Zr91": "F110 1.95, F109 2.48, O94 2.05, O103 2.07, O87 2.12, O70 2.28, O79 2.28", "O108": "Zr98 1.96, Zr84 2.00", "F109": "O101 1.47, Zr91 2.48", "F110": "Zr91 1.95"}, "bader_charges_e": {"Zr91": 2.7, "O108": -1.2, "F109": -0.25, "F110": -0.7, "sum over the atoms from the gas": -0.95}, "gap_eV": {"r²SCAN+rVV10": 2.83, "HSE06-D3(BJ)": 4.28}, "dipole_e_Å": -0.34, "other_bonds_since_the_reactants": "Zr91–F110 and O101–F109 formed, and Zr91–O101 parted"}]}, "structures": {"about": "Positions in Å of the reacting groups and the atoms that hold them, with the vacuum along +z. The minima and saddles are r²SCAN+rVV10's. The slab is periodic in its plane, so two bonded atoms may be printed a cell apart.", "the path's start": "O70 4.56 2.94 11.67; O79 2.46 3.76 12.87; Zr84 7.75 5.55 13.38; O87 6.54 3.87 13.68; Zr91 4.51 3.30 13.66; O94 5.76 1.54 13.88; Zr98 5.13 7.26 13.92; O101 3.90 5.37 14.29; O103 3.31 1.75 14.37; O108 6.66 6.38 14.81; F109 5.36 4.76 17.10; F110 6.59 5.09 17.69", "the path's end": "O70 4.55 2.89 11.69; O79 2.63 3.87 13.09; Zr84 7.69 5.55 13.36; O87 6.53 3.85 13.57; Zr91 4.59 3.07 13.95; O94 5.77 1.41 13.70; Zr98 5.20 7.47 13.87; O101 3.58 6.09 14.64; O103 3.26 1.54 14.38; O108 6.56 6.37 14.78; F109 3.91 4.91 15.46; F110 5.15 2.96 15.82"}, "run_times": ["search for the step's paths with the learned potential PET-MAD and D3(BJ) (110 atoms): 990 s on 16 vCPUs (AMD EPYC).", "starts for a second search with the learned potential PET-MAD and D3(BJ) (110 atoms): 376 s on 8 vCPUs (AMD EPYC).", "searches for saddles and their ends with a learned potential, and not DFT (110 atoms): 81 s on one shared H100.", "r²SCAN+rVV10 relaxation in VASP, with the learned potential PET-MAD choosing the steps (108 atoms): 798 s on 16 vCPUs (AMD EPYC).", "r²SCAN+rVV10 single point in VASP, after a rough start in RPBE, 9 runs (108 to 110 atoms): 279 to 16,012 s each on 32 vCPUs (AMD EPYC, Intel Xeon).", "r²SCAN+rVV10 relaxation of a molecule in VASP, with the learned potential PET-MAD choosing the steps (2 atoms): 123 s on 8 vCPUs (AMD EPYC).", "r²SCAN+rVV10 single point of a molecule in VASP, after a rough start in RPBE (2 atoms): 95 s on 8 vCPUs (AMD EPYC).", "r²SCAN+rVV10 search for saddles and their ends in VASP, with the learned potential PET-MAD choosing the steps (110 atoms): 3,017 s on 32 vCPUs (AMD EPYC).", "search for the lowest product with the learned potential PET-MAD and D3(BJ) (110 atoms): 323 s on 16 vCPUs (Intel Xeon).", "first guesses at the step's saddles with the learned potential PET-MAD and D3(BJ) (110 atoms): 275 s on 16 vCPUs (Intel Xeon).", "relaxations with a learned potential, and not DFT (110 atoms): 44 s on one shared H100.", "checks of the proposed structures with the learned potential PET-MAD and D3(BJ) (110 atoms): 19 s on 8 vCPUs (AMD EPYC).", "r²SCAN+rVV10 relaxation in VASP, with the learned potential PET-MAD choosing the steps, 7 runs (110 atoms): 2,965 to 13,121 s each on 32 vCPUs (AMD EPYC, Intel Xeon).", "rev-vdW-DF2 single point in VASP, after a rough start in RPBE, 3 runs (108 to 110 atoms): 340 to 944 s each on 16 vCPUs (AMD EPYC, Intel Xeon).", "RPBE single point in VASP, after a rough start in RPBE, 3 runs (108 to 110 atoms): 354 to 612 s each on 16 vCPUs (AMD EPYC).", "HSE06-D3(BJ) single point in VASP, after a rough start in RPBE, 3 runs (108 to 110 atoms): 632 to 3,521 s each on 32 vCPUs (AMD EPYC).", "rev-vdW-DF2 single point of a molecule in VASP, after a rough start in RPBE (2 atoms): 82 s on 8 vCPUs (AMD EPYC).", "RPBE single point of a molecule in VASP, after a rough start in RPBE (2 atoms): 48 s on 8 vCPUs (AMD EPYC).", "HSE06-D3(BJ) single point of a molecule in VASP, after a rough start in RPBE (2 atoms): 30 s on 8 vCPUs (AMD EPYC).", "r²SCAN+rVV10 force constants by finite differences in VASP, 2 runs (108 to 110 atoms): 7,761 to 11,462 s each on 32 vCPUs (AMD EPYC).", "r²SCAN+rVV10 force constants by finite differences in VASP (2 atoms): 323 s on 8 vCPUs (AMD EPYC)."]}